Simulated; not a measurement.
{"formula": "Li2ReO3", "space_group": "R-3c", "property": "effective masses", "method": {"name": "r²SCAN without spin–orbit coupling or phonons, as the bare bands' conductivity masses, averaged over each edge's carriers at 300 K", "program": "The DFT code and BoltzTraP2 26.3.1", "known_error": "We have no test on magnets, whose masses depend strongly on the functional."}, "notes": ["A carrier's mass is the harmonic mean over directions.", "The distance to the next band is the least at one k-point, among the states within 0.1 eV of the edge.", "Spin–orbit coupling on its heavy atoms can change the masses markedly.", "The moments are held in their order, which a real crystal may have lost at 300 K. Another order, even of nearly the same energy, can halve or double a heavy mass.", "Coordinates of k are in the reciprocal axes of the conventional cell.", "The remaining notes are on the crystal's structure and ground state.", "A measured crystal that otherwise matches it is reported with a distortion to a lower symmetry, which the calculated one lacks.", "A real form can lie above another if it is made at high pressure or temperature. DFT can also misrank two forms, as r²SCAN puts rutile above anatase, and hcp Co above bcc.", "With spin–orbit coupling a gap in r²SCAN is usually too narrow, so it needn't be nearer the real one than the gap without.", "The magnetic orders were compared without spin–orbit coupling, which is strong on Re, and can change which is lowest.", "r²SCAN can choose the wrong magnetic order, or give one to a crystal that really has none."], "caution": "Some of these results are doubtful; see the notes after them.", "structure": {"cell": {"a": 4.959, "c": 14.816}, "sites": [["Li", "12c", 0, 0, 0.1756], ["Re", "6b", 0, 0, 0], ["O", "18e", 0.3515, 0, 0.25]], "relaxed_in": "r²SCAN", "starting_structure": "a measured one from the Crystallography Open Database"}, "values": {"electron_mass_mₑ": 1.0, "electron_masses_by_direction_mₑ": {"in the ab plane": 1.2, "along c": 0.75}, "electron_density_of_states_mass_mₑ": 3.4, "effective_density_of_conduction_states_at_300_K_per_cm3": 1.6e+20, "conduction_bottom_at": "near k = (0, 0.29, 0.46)", "distance_to_the_next_conduction_band_of_its_spin_eV": 0.37, "hole_mass_mₑ": 1.6, "hole_masses_by_direction_mₑ": {"in the ab plane": 2.4, "along c": 0.97}, "hole_density_of_states_mass_mₑ": 10, "effective_density_of_valence_states_at_300_K_per_cm3": 8.3e+20, "valence_top_at": "zone-boundary point k = (0, 0, 1.5)", "distance_to_the_next_valence_band_of_its_spin_eV": 0.0}, "ground_state": {"method": "r²SCAN", "program": "dft", "energy_above_hull_meV_per_atom": 123, "magnetic_order": "antiferromagnetic"}, "notes_on_the_results": {"notes": ["Two bands of one spin meet at the valence top, to within 5 meV.", "The gap of these bands, 1.34 eV, is well under HSE06's, 2.54, so their edges may be other states than the real ones, or have other shapes.", "The remaining notes are on the crystal's structure and ground state.", "The crystal's relaxation began in space group R3c with 12 atoms in the primitive cell, and ended within 0.03 Å of the higher symmetry of space group R-3c.", "Another structure of this formula, one built by analogy with a form of Li₂MnO₃, in space group C2/m, lies 96 meV per atom below the crystal.", "Without a U, the gap in r²SCAN of a compound with moments on an open d shell can be several times too narrow."]}, "run_times": {"this_property": ["r²SCAN single point with band energies, 6 runs (12 atoms, 432 k-points, spin-polarised): from 7 s (bands at 1 k-point) to 17 s (bands at 320 k-points) on 16 vCPUs (AMD EPYC), summing to 77 s.", "BoltzTraP2, band interpolation and Boltzmann transport (12 atoms, 10 bands, 622 irreducible k-points): 11 s on 4 vCPUs (AMD EPYC).", "Together these used 21 vCPU-minutes."]}}